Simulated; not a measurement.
{"formula": "Mn3TeO8", "space_group": "P1", "property": "refractive index and optical absorption", "method": {"name": "r²SCAN+U by independent particles, moved to HSE06's gap, without excitons, local fields, phonons or spin–orbit coupling", "program": "dft", "known_error": "We have no test on magnets, and in our tests on 54 other crystals with direct gaps over 1.2 eV, it missed the refractive index measured below the gap by 3% on average."}, "notes": ["The onsets share the error of HSE06's gap. In our tests on 44 magnetic insulators of 3d metals, HSE06 missed the measured gap, mostly an edge of absorption, by 0.7 eV on average, and was usually too wide.", "The remaining notes are on the crystal's structure and ground state.", "In our tests on oxides, the gap in r²SCAN with a U missed measured ones by 0.5 eV on average, and was about as often too wide as too narrow.", "r²SCAN+U can choose the wrong magnetic order, or give one to a crystal that really has none."], "caution": "Some of these results are doubtful; see the notes after them.", "structure": {"cell": {"a": 4.546, "b": 4.909, "c": 5.581, "alpha": 87.87, "beta": 87.43, "gamma": 85.61}, "sites": [["Mn", "1a", 0, 0, 0], ["Mn", "1a", 0.0123, 0.4994, 0.3125], ["Mn", "1a", 0.5049, 0.0023, 0.4891], ["Te", "1a", 0.5041, 0.4965, 0.7926], ["O", "1a", 0.2425, 0.1698, 0.2754], ["O", "1a", 0.2407, 0.6621, 0.0307], ["O", "1a", 0.2746, 0.1816, 0.7598], ["O", "1a", 0.2827, 0.6925, 0.5407], ["O", "1a", 0.7275, 0.3089, 0.5314], ["O", "1a", 0.729, 0.807, 0.7448], ["O", "1a", 0.7615, 0.331, 0.0219], ["O", "1a", 0.7684, 0.8351, 0.2599]], "relaxed_in": "r²SCAN+U (U = 1.7 eV on Mn)", "starting_structure": "a calculated one from the Open Quantum Materials Database"}, "values": {"refractive_index_at_long_wavelengths": 2.38, "electronic_permittivity": 5.68, "refractive_index_at_589_nm": 2.6, "refractive_index_at_589_nm_by_polarisation": {"at 31° from a": 2.45, "at 14° from c": 2.59, "at 32° from b": 2.75}, "birefringence_at_long_wavelengths": 0.233, "birefringence_at_589_nm": 0.3, "abbe_number": null, "onset_of_direct_absorption_at_1_per_μm_eV": 2.38, "onset_above_band_gap_eV": 0.15, "onset_of_direct_absorption_at_10_per_μm_eV": 2.55, "direct_absorption_at_589_nm_per_μm": 0, "efficiency_of_an_ideal_solar_cell_0.5_μm_thick_by_direct_absorption_percent": 14.0}, "ground_state": {"method": "r²SCAN+U", "program": "dft", "energy_above_hull_meV_per_atom": 29, "magnetic_order": "antiferromagnetic", "kind_of_order_is_decided_in_this_method": false}, "notes_on_the_results": {"notes": ["Every transition is moved up by 1.31 eV, which makes the least direct gap 2.27 eV, as in HSE06. The band gap in HSE06 is 2.23 eV, and without phonons nothing is absorbed between the two.", "The transition across r²SCAN+U's least direct gap is weak: its Kane energy 2|p|²/m is 0.02 eV, as a mean over polarisations. No transition at that point up to 3.0 eV higher has a mean Kane energy of 1 eV.", "Some polarisation reaches 1 per μm at 2.32 eV, and at 2.42 eV all of them do, a spread of 0.11 eV. The first polarisation lies at 32° from b and the last at 46° from b, 73° apart.", "Up to 9 eV, the mean ε₂, smoothed, has peaks of 1.8 at 2.6 eV, 3.2 at 3.6 eV and 6.0 at 6.2 eV.", "The mean index rises by 0.3051 from 656 to 486 nm, for an Abbe number of 5.3, which doesn't count, since the crystal absorbs at or near those wavelengths.", "Sunlight (AM1.5G) offers 10.1 mA/cm² above the band gap of 2.23 eV, of which a film 500 nm thick on a mirror, with no reflection at its front, absorbs 7.9. With only the radiative loss of a perfect absorber with that gap, a film's efficiency would be 14.0%. That is as uncertain as the absorption near the edge.", "The shift exceeds the gap that it corrects, so the strength of the absorption near the edge is uncertain. Where that absorption is strong, the index is uncertain too, even at long wavelengths. In a magnet one shift for all transitions is crude, and those within an ion's own shell, which colour many such crystals, are missing. If p, d or f levels of Te form a band edge, spin–orbit coupling mixes them, which can brighten a weak or forbidden transition, though not one that parity forbids, and can shrink the spread between polarisations.", "The remaining notes are on the crystal's structure and ground state.", "The magnetic order is undecided, since the lowest states are too close to rank with confidence.", "The gap depends on the order: in r²SCAN+U and on the same k-points, another state, with a net moment of 11.0 μB per formula unit, has a gap that is 0.70 eV narrower."]}, "run_times": {"this_property": ["HSE06 single point with band energies (24 atoms, 36 k-points, bands at 7 k-points, spin-polarised): 2.1 min on 16 vCPUs (AMD EPYC).", "r²SCAN+U single point with independent-particle optics, 2 runs (24 atoms, 192 k-points, spin-polarised): 1.9 min (1 k-point for the optics, 60 empty bands) and 40 min (90 empty bands) on 16 vCPUs (AMD EPYC).", "Together these used 12 vCPU-hours."]}}